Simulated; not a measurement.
{"formula": "Y4SnC2Bi", "space_group": "P-6m2", "property": "relaxed structure and formation energy", "method": {"name": "r²SCAN", "program": "dft", "known_error": "On alloys and other crystals with few anions or none in our tests, it missed measured formation enthalpies by 0.05 eV per atom and volumes by 1.5% on average. Its competing phases and elements may have used any of our builds. Put on one zero, their energies agreed within 0.13 meV per atom in nine of ten, but about one magnetic run in fifty ended in another state."}, "notes": ["A learned potential took the relaxation's first steps, and DFT finished it. No distortion of lower symmetry was looked for, except any that an order of spins or orbitals brings, so the crystal may be unstable against one.", "The values with spin–orbit coupling rest on a further run, with no atom moved. All the others leave it out.", "The hull is built from a list of measured and predicted phases of these elements, in the same method. Most of those were relaxed by a learned potential and then loosely by DFT, which in a few left the potential's cell as it was.", "In our tests the cohesive energies of 22 transition metals missed by 0.4 eV per atom on average, and a compound carries its elements' errors in proportion.", "Without spin–orbit coupling, which lowers free atoms of Tl, Pb, Bi and Po, the cohesive energy is too high.", "The states at the Fermi level are averaged over about 0.1 eV.", "A label such as Y1 counts that element's sites, in the structure's order.", "Our list of phases has no other structure of this formula, so none was compared.", "r²SCAN puts grey tin, the reference for Sn, about 0.1 eV per atom too far below white tin, the metal (against the real difference in Mehl et al., arXiv:2010.07168). So a metal's formation energy can be about 0.1 eV too high for each Sn atom, as our fit to measured intermetallics also finds, with a wide scatter. That changes its energy above the hull only where elemental Sn is a competing phase."], "values": {"formation_energy_eV_per_atom": -0.701, "energy_above_hull_meV_per_atom": 95, "cohesive_energy_eV_per_atom": 5.36, "band_gap_eV": 0.0, "states_at_fermi_level_per_eV_per_atom": 0.38, "unenhanced_sommerfeld_coefficient_mJ_per_K2_per_mol_of_atoms": 0.89, "density_g_per_cm3": 6.48, "volume_Å3_per_atom": 22.65, "magnetic_order": "none", "formation_energy_with_spin_orbit_eV_per_atom": -0.697, "band_gap_with_spin_orbit_eV": 0.0, "states_at_fermi_level_with_spin_orbit_per_eV_per_atom": 0.39, "dimensions_of_bonding": 3, "is_polar": false, "nearest_neighbours_Å": {"Y–C": 2.48, "Y–Sn": 3.32, "Y–Bi": 3.33}, "neighbours": {"Y1": "3 C at 2.48 Å, 3 Bi at 3.33 Å and 9 Y (3 at 3.40 and 6 at 3.67 Å)", "Y2": "3 C at 2.52 Å, 3 Sn at 3.32 Å and 9 Y (3 at 3.40 and 6 at 3.67 Å)", "Sn": "6 Y at 3.32 Å and 6 Sn at 3.67 Å [anticuboctahedron]", "C": "6 Y (3 at 2.48 and 3 at 2.52 Å) [CY₆ octahedron, angles 86 to 95°]", "Bi": "6 Y at 3.33 Å and 6 Bi at 3.67 Å [anticuboctahedron]"}, "lowest_mixture_of_other_formulas": [{"formula": "Y7Sn3C2", "space_group": "I4/mmm", "share_of_atoms": 0.3, "formation_energy_eV_per_atom": -0.815, "structure_is_from": "Alexandria"}, {"formula": "Y4C7", "space_group": "P2_1/c", "share_of_atoms": 0.275, "formation_energy_eV_per_atom": -0.451, "structure_is_from": "the Materials Project"}, {"formula": "YBi", "space_group": "Fm-3m", "share_of_atoms": 0.25, "formation_energy_eV_per_atom": -1.128, "structure_is_from": "the Materials Project"}, {"formula": "Y4Sn2C", "space_group": "I4/mmm", "share_of_atoms": 0.175, "formation_energy_eV_per_atom": -0.835, "structure_is_from": "OQMD"}], "energy_above_that_mixture_meV_per_atom": 95}, "structure": {"cell": {"a": 3.668, "c": 15.548}, "sites": [["Y", "2g", 0, 0, 0.335], ["Y", "2h", "1/3", "2/3", 0.1641], ["Sn", "1a", 0, 0, 0], ["C", "2i", "2/3", "1/3", 0.2517], ["Bi", "1d", "1/3", "2/3", 0.5]], "relaxed_in": "r²SCAN", "before_relaxation": {"source": "a calculated one from the Open Quantum Materials Database", "space_group": "P-6m2", "cell": {"a": 3.657, "c": 15.704}, "sites": [["Y", "2g", 0, 0, 0.3331], ["Y", "2h", "1/3", "2/3", 0.1636], ["Sn", "1a", 0, 0, 0], ["C", "2i", "2/3", "1/3", 0.2509], ["Bi", "1d", "1/3", "2/3", 0.5]]}}, "notes_on_the_results": {"notes": ["Through its 3 C, each Y shares edges with 3 Y, and corners with 9 Y (Y–C–Y 94 to 179°). That count leaves out Sn and Bi.", "The formation energy is relative to hcp Y (ferromagnetic in r²SCAN, unlike the real metal; the moments lower that metal by about 40 meV per Y atom), grey Sn, graphite and rhombohedral Bi.", "No lower state came from starting with parallel spins."]}, "run_times": {"relaxation_and_ground_state": ["The learned potential PET-MAD, first guess at the structure, which DFT may not use (8 atoms): 12 s on 4 vCPUs (Intel Xeon).", "r²SCAN single point, 5 runs (8 atoms): from 12 s (300 k-points, light settings) to 50 s (784 k-points) on 4 vCPUs (Intel Xeon), summing to 2.2 min.", "r²SCAN relaxation (8 atoms, 300 k-points, 5 steps): 22 s on 4 vCPUs (Intel Xeon).", "r²SCAN relaxation (8 atoms, 784 k-points, 5 steps): 21 s on 16 vCPUs (AMD EPYC).", "r²SCAN single point with band energies (8 atoms, 363 k-points, bands at 125 k-points): 38 s on 4 vCPUs (Intel Xeon).", "r²SCAN single point with density of states (8 atoms, 128 k-points, 1,024-point k-mesh for the density of states): 26 s on 4 vCPUs (Intel Xeon).", "r²SCAN+SOC single point with density of states (8 atoms, 128 k-points, 1,024-point k-mesh for the density of states): 22 s on 16 vCPUs (AMD EPYC).", "Together these used 27 vCPU-minutes."]}}